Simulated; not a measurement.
{"formula": "AgScSnS4", "space_group": "Imma", "property": "surface energy and band edges", "of": {"face": "(0 0 1)", "terminations": ["Ag, with 2 S at 1.11 Å beneath it as cut", "Sn2S4, with Ag at 1.45 Å beneath it as cut"]}, "method": {"name": "r²SCAN on a slab, with HSE06 for the band edges that are marked so", "program": "dft", "known_error": "In our tests on ten faces, ionisation energies were on average 0.4 eV off in HSE06 and 0.8 in r²SCAN, and up to 1.1 and 1.7 too low (MgO), and seven faces' affinities 0.3 and 0.4 eV off on average, and up to 0.9 and 1.2; the surface energy is untested."}, "notes": ["The band edges are the crystal's own, and leave out the face's states in the gap, which either side may hold.", "The cut breaks 3.5 Ag–S (2.53 Å), 3.5 Sc–S (2.63 Å) and 3.5 Sn–S (2.56 Å) bonds per nm², for the two new faces together.", "The slab's two sides differ, so its energy and stress are their means, and any pair of numbers is in the order of the terminations.", "The slab is bare and stoichiometric. A learned potential (PET-OMat) chose its cut and starting positions, from which r²SCAN relaxed it, with its middle held. A reconstruction may have been missed.", "The values leave out spin–orbit coupling.", "The remaining notes are on the crystal's structure and ground state.", "r²SCAN puts Cu's and Ag's filled d levels too high, so such a compound's gap is typically 0.6 to 1.1 eV too narrow, and can close."], "caution": "Some of these results are doubtful; see the notes after them.", "values": {"mean_surface_energy_J_per_m2": 0.49, "ionisation_energy_eV": [5.57, 5.95], "electron_affinity_eV": [5.2, 5.58], "ionisation_energy_hse06_eV": [5.98, 6.34], "electron_affinity_hse06_eV": [5.07, 5.43], "filled_surface_states_above_valence_top_eV": 0.14, "mean_tensile_surface_stress_averaged_over_directions_N_per_m": 0.6, "outer_atoms_move_out_from_slab_middle_A": [{"Ag": -0.73}, {"S": 0.08, "Sn": -0.3}]}, "structure": {"cell": {"a": 7.577, "b": 7.634, "c": 10.777}, "sites": [["Ag", "4e", 0, 0.25, 0.6343], ["Sc", "4c", 0.25, 0.25, 0.25], ["Sn", "4a", 0, 0, 0], ["S", "8h", 0, 0.0203, 0.2373], ["S", "8i", 0.2323, 0.25, 0.0065]], "relaxed_in": "r²SCAN", "starting_structure": "a calculated one from the Alexandria database", "slab": {"atoms": 42, "thickness_A": 16.2, "surface_cell": {"a": 7.58, "b": 7.63, "gamma": 90.0}}}, "ground_state": {"method": "r²SCAN", "program": "dft", "energy_above_hull_meV_per_atom": 0, "magnetic_order": "none"}, "notes_on_the_results": {"notes": ["Another cut of this face, which the learned potential puts about as low or lower, wasn't calculated to the end or failed a check."]}, "run_times": {"this_property": ["The learned potential PET-OMat, first guess at the structure, which DFT may not use (14 atoms): 10 s on 4 vCPUs (AMD EPYC).", "The learned potential PET-OMat, screening and relaxations of candidate slabs, 4 runs (at most 128 atoms): from 80 s (1 face) to 8.5 min (12 faces) on 16 vCPUs (AMD EPYC), summing to 14 min.", "r²SCAN single point, 23 runs: from 17 s (28 atoms, 56 k-points) to 3.7 min (84 atoms, 40 k-points, cell with vacuum) on 16 vCPUs (AMD EPYC), summing to 27 min.", "r²SCAN single point, 5 runs: from 22 s (14 atoms, 112 k-points) to 58 s (28 atoms, 16 k-points, cell with vacuum) on 4 vCPUs (AMD EPYC), summing to 2.8 min.", "r²SCAN relaxation in a fixed cell, 7 runs (cell with vacuum): from 23 s (28 atoms, 9 k-points, 6 steps) to 3.0 min (84 atoms, 6 k-points, 11 steps) on 16 vCPUs (AMD EPYC), summing to 11 min.", "r²SCAN single point with band energies, 2 runs (cell with vacuum): 41 s (42 atoms, 16 k-points, bands at 16 k-points) and 2.9 min (84 atoms, 8 k-points, bands at 17 k-points) on 16 vCPUs (AMD EPYC).", "r²SCAN single point with band energies, 2 runs (14 atoms, bands at 1 k-point): 13 s (48 k-points) and 15 s (4×4×4 k-mesh) on 4 vCPUs (AMD EPYC).", "HSE06 single point with band energies (14 atoms, 48 k-points, bands at 1 k-point): 20 s on 16 vCPUs (AMD EPYC).", "HSE06 single point (14 atoms, 48 k-points): 69 s on 16 vCPUs (AMD EPYC).", "HSE06 single point, 3 runs (cell with vacuum): from 75 s (28 atoms, 9 k-points) to 6.2 min (56 atoms, 6 k-points) on 16 vCPUs (AMD EPYC), summing to 13 min.", "Together these used 19 vCPU-hours.", "These runs were for 6 cuts of its faces together."]}}